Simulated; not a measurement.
{"formula": "YScNi2Ga2", "space_group": "P-3m1", "property": "optical response and colour of a metal", "method": {"name": "r²SCAN", "program": "dft", "known_error": "In our tests on 21 metals, its reflectance near 633 nm missed the measured one by 4 percentage points in the median, but by 19 to 28 in copper, TiN and AuAl₂, and in an earlier test by 38 in VN."}, "notes": ["The spectrum is that of independent particles, without local fields or spin–orbit coupling. The free electrons' damping isn't calculated, but taken as 0.1 eV. The transitions between bands are smeared by 0.1 eV, and their lifetimes, which would smooth peaks and dips, are left out.", "A reflectance is a flat surface's at normal incidence, and the colour is that of its mirror reflection in daylight. They and ε are means over polarisations. The film is free-standing and has that mean ε, and the sunlight is AM1.5G. The sphere is far smaller than the wavelength, and a value for a range is a mean over photon energy.", "The lowest plasmon is taken as the first energy at which ε₁ rises through zero with an ε₂ under 2, or under 5 if that zero is sharp. The strongest peak of energy loss can lie far higher. Over 8 eV ε₁ often grazes zero, so the plasmon can be many eV wide, and another zero could have counted. Its energy hasn't been tested against measurement."], "structure": {"cell": {"a": 4.222, "c": 6.617}, "sites": [["Y", "1a", 0, 0, 0], ["Sc", "1b", 0, 0, 0.5], ["Ni", "2d", "1/3", "2/3", 0.2961], ["Ga", "2d", "1/3", "2/3", 0.7139]], "relaxed_in": "r²SCAN", "starting_structure": "a calculated one from the Alexandria database"}, "values": {"unscreened_plasma_energy_of_free_electrons_eV": 4.45, "polarisation_of_plasmon_and_onset": "none, as they are those of the mean ε", "lowest_plasmon_eV": 14.02, "interband_onset_eV": null, "reflectance_percent": {"450 nm": 42, "550 nm": 49, "633 nm": 59, "650 nm": 60}, "permittivity_at_633_nm": {"ε1": -7.0, "ε2": 14}, "interband_ε2": {"0.5 eV": 63, "0.75 eV": 26, "1 eV": 24, "1.25 eV": 26, "1.5 eV": 22, "2 eV": 13, "3 eV": 11, "5 eV": 8.1}, "plasmonic_quality_−ε1/ε2_at_633_nm": 0.51, "colour_CIELAB": {"L*": 76, "a*": 7, "b*": 9, "C*": 11}, "sunlight_absorbed_by_an_opaque_piece_percent": 41, "daylight_through_a_10_nm_film_percent": 38, "width_of_hyperbolic_range_eV": 0.0, "absorption_of_a_small_sphere_in_water_um2_per_um3": {"400 to 700 nm": 22, "700 to 1350 nm": 5.9}, "mean_interband_ε2_from_800_to_2500_nm": 29}, "ground_state": {"method": "r²SCAN", "program": "dft", "energy_above_hull_meV_per_atom": 8, "magnetic_order": "none"}, "notes_on_the_results": {"notes": ["The free electrons' plasma energy is 4.45 eV (4.5 across c and 4.4 along c). The mean ε₁ first rises through zero at 2.58 eV, but with an ε₂ of 9.8 that is too damped to count as a plasmon. The lowest zero that is sharp, or has little loss, is the plasmon at 14.02 eV.", "The mean ε₂ of the transitions between bands is already over 1 at 0.3 eV, the lowest energy that is looked at, so no onset is given. A clear window, in which it stays under 1 just above the plasmon, is looked for only where the plasmon lies under 5 eV.", "At 633 nm, by axis, ε is −4.5 + 12i across c and −12 + 17i along c. Depending on the polarisation, it reflects 54% across c and 68% along c, a contrast of 13 points by the unrounded values.", "The absorption of a small sphere of it in water has no strong, clear peak between 0.5 and 5 eV, but rises to 60 μm² per μm³ by 5 eV. The sphere's plasmon needs ε₁ near −3.5 and a small ε₂.", "From 4.11 eV to 5.17 eV, ε₁ is negative for one polarisation and positive for another, and that is the widest of several such stretches. But to count as hyperbolic it has to be larger in size than ε₂ in both, and no such range is 0.05 eV wide. Within that stretch it comes nearest at 4.71 eV, where ε is 2.0 + 8.4i across c and −2.1 + 8.5i along c."]}, "run_times": {"this_property": ["r²SCAN single point with independent-particle optics (6 atoms, 700 k-points, 95 bands, k·p interpolation between the k-points): 51 s on 4 vCPUs (AMD EPYC)."]}}